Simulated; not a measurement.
{"formula": "Nd2Fe15Al2", "space_group": "R-3m", "property": "magnetic moments under pressure", "method": {"name": "r²SCAN, from cells of slightly less and more volume with the shape and atoms relaxed, at 0 K", "program": "our DFT code", "known_error": "In our tests of r²SCAN on three strongly magnetic metals, the net moment's fall with pressure was within 12% of the measured one in two of them, but three times too small in YFe₂, and in 29 crystals whose d ln m/d ln V was 1 or more, another meta-GGA found no magnetic order in half, and typically differed by a factor of two in the rest; none of those tests used our PAW files with 4f in the core."}, "notes": ["The remaining notes are on the crystal's structure and ground state.", "Nd is calculated as trivalent, with its 4f electrons held in the core, so their moment and levels are left out. Its PAW file is pslibrary's, regenerated with an added f projector that was set by agreement with VASP.", "r²SCAN puts the magnetic metals Cr, Fe and Co too low in energy beside many of their compounds, so one that has been made can seem unstable, most of all where that element is among its competing phases.", "r²SCAN can give a metal moments that are too large, or that the real one lacks, and can choose the wrong order."], "structure": {"cell": {"a": 8.656, "c": 12.656}, "sites": [["Nd", "6c", 0, 0, 0.3472], ["Fe", "9d", 0.5, 0, 0.5], ["Fe", "18f", 0.2889, 0, 0], ["Fe", "18h", 0.1657, 0.8343, 0.1757], ["Al", "6c", 0, 0, 0.1024]], "relaxed_in": "r²SCAN", "starting_structure": "a calculated one from the Materials Project"}, "values": {"log_moment_slope_with_log_volume": 0.64, "hydrostatic_bulk_modulus_GPa": 117}, "ground_state": {"method": "r²SCAN", "program": "our DFT code", "energy_above_hull_meV_per_atom": 102, "magnetic_order_without_4f_moments": "ferromagnetic"}, "notes_on_the_results": {"notes": ["With 2% less and more volume (steps of 0.02 in ln V), and the shape and atoms relaxed, in the same magnetic order, the pressure changes by +2.42 and −2.27 GPa, which is a bulk modulus of 117 GPa. Each 1% of volume changes a by 0.30% and c by 0.40%.", "The integral of the spin density's size, which is 2.41 μB per atom, changes by −1.33% when squeezed and by +1.23% when stretched, so d ln m/d ln V is 0.64. The net moment changes by −0.436 and +0.355 μB per formula unit."]}, "run_times": {"this_property": ["Our DFT code, r²SCAN relaxation in a fixed cell, 5 runs (19 atoms, 400 k-points, spin-polarised): from 35 s (3 steps) to 3.0 min (4 steps) on 16 vCPUs, summing to 8.3 min."]}}